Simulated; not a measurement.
{"formula": "Co3Pt", "space_group": "P6_3/mmc", "property": "dilute substitutional solute", "of": {"solute": "Mn"}, "method": {"name": "r²SCAN supercell, relaxed in a fixed cell and corrected for its strain", "program": "dft", "known_error": "In pure non-magnetic metals, plain r²SCAN missed 22 measured heats of solution by 0.13 eV on average and up to 0.5, 32 changes of volume by 0.6 Å³ and up to 3.8, with transition metals' the worst, and 18 bindings with a vacancy by 0.07 eV and up to 0.2, and all three heats at saturation were 0.3 to 0.7 eV too high; no compound was checked; no magnet was checked in this functional."}, "notes": ["One atom of Mn took the place of one of Co or Pt in a ferromagnetic supercell of 64 atoms that repeats every 9.7 Å, and the atoms were relaxed in the fixed cell. Each of two unlike sites was calculated.", "The values leave out spin–orbit coupling.", "The remaining notes are on the crystal's structure and ground state.", "r²SCAN can give a metal moments that are too large, or that the real one lacks, and can choose the wrong order."], "values": {"replaces": "Co", "heat_of_solution_from_its_element_eV": -0.17, "chemical_potential_of_the_replaced_atom_for_that_heat_from_its_element_eV": -0.1, "heat_of_solution_at_saturation_eV": 0.98, "change_of_volume_Å3_per_solute_atom": 3.0, "solute_moment_μB": 3.5}, "structure": {"cell": {"a": 5.194, "c": 4.108}, "sites": [["Co", "6h", 0.8433, 0.6866, 0.25], ["Pt", "2c", "1/3", "2/3", 0.25]], "relaxed_in": "r²SCAN", "starting_structure": "a calculated one from the Materials Project"}, "ground_state": {"method": "r²SCAN", "program": "dft", "energy_above_hull_meV_per_atom": 0, "magnetic_order": "ferromagnetic"}, "notes_on_the_results": {"notes": ["Its heat of solution on Co is −0.17 eV, counted from antiferromagnetic δ-Mn (space group Im-3m, lower in r²SCAN than its usual form), so dissolving it gives off heat. That is for the growth of the host that favours the solute most, with a chemical potential, counted from the element at 0 K, of −0.10 eV for Co, in equilibrium with solid CoPt from the Materials Project. The heat would be 0.47 eV on Pt, in the growth that favours each. So those differences needn't be site preferences. The Mn prefers the site of Co to that of Pt by 0.94 eV where the host is grown poorest in Co, and the site of Co to that of Pt by 0.54 eV where it is poorest in Pt. At saturation the heat on Co is 0.98 eV, with chemical potentials, counted from the elements at 0 K, of −1.05 eV for Mn and 0.00 eV for Co, in equilibrium with elemental Co and solid MnPt from the Materials Project. The higher the heat at saturation, the less dissolves.", "With the Mn on Co, relaxing moves the nearest atoms: 8 Co by 0.04 Å outwards; 4 Pt by 0.03 Å outwards on average. The Mn ends 0.10 Å off the site, and as nearest neighbours has 8 Co at 2.56 to 2.70 Å and 4 Pt at 2.58 to 2.61 Å. By the cell's stress and the host's bulk modulus, each atom of Mn would swell the crystal by 3.0 Å³, or 25% of a mean atom's volume. The Mn has a moment of 3.53 μB, along the host's. It changes the crystal's net moment by +1.23 μB.", "On Pt the Mn would change the volume by −1.3 Å³, has a moment of 3.57 μB along the host's, and has 12 Co at 2.59 Å.", "No site between the atoms was calculated. Each cell was relaxed again after the Mn had been pushed 0.3 Å off its place, so that no symmetry could hold it. That gained no more than 0.02 eV. A lower form may still have been missed. Zero-point motion and the entropy of vibrations are left out."]}, "run_times": {"this_property": ["Choice of a supercell: 2 s on 16 vCPUs (AMD EPYC).", "r²SCAN single point (8 atoms, 1,728 k-points, spin-polarised): 2.2 min on 4 vCPUs (Intel Xeon Platinum 8259CL).", "r²SCAN single point (8 atoms, 1,728 k-points, spin-polarised): 62 s on 4 vCPUs (Intel Xeon).", "r²SCAN single point, 7 runs (spin-polarised): from 27 s (8 atoms, 1,728 k-points) to 20 min (64 atoms, 6×6×6 k-mesh) on 16 vCPUs (Intel Xeon), summing to 41 min.", "r²SCAN relaxation in a fixed cell, 6 runs (64 atoms, 3×3×3 k-mesh, spin-polarised): from 1.8 min (4 steps) to 6.0 min (5 steps) on 16 vCPUs (Intel Xeon), summing to 26 min.", "Together these used 18 vCPU-hours.", "Its runs, timed or not, include those on the perfect crystal, but not any shared ones behind its elements' energies and its competing phases."]}}